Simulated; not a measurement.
{"subject": "Diffusion of C along the Σ5 (001) twist boundary of Au (fcc)", "series": ["Solutes and the host's own atoms diffusing along the Σ5 (001) twist boundary of Au (fcc), in which the moving element changes", "Diffusion of C along grain boundaries of Au (fcc), in which the boundary changes", "Diffusion of C along the Σ5 (001) twist boundary of metals, in which the host changes"], "method": "Plane-wave PAW r²SCAN, at a cutoff of 420 eV, with no spin–orbit coupling, zero-point energy, tunnelling or entropy. The periodic cell has 150 sites and one defect, 9.2 Å from its images. Its size is fixed, as are the atoms at its second boundary, 14.8 Å away on one side and 16.8 Å on the other side. The perfect crystal's cell has 108 sites, and meshes that are about as dense. A learned potential proposed the defect's forms and the hops between them, some of several atoms at once, within about 4.5 Å of the boundary. An optimiser of ours then relaxed on r²SCAN's forces the forms that might be lowest, and the forms and saddles of the lowest routes, aiming at 0.03 eV/Å, on 4 k-points and with a Gaussian smearing of 0.25 eV. Those runs had no spin. Hops in which atoms pass from site to site in a ring round the cell were left out. Each relaxed hop was traced from end to end, in steps that move no atom by more than about 1 Å, so a short one may have no points but its ends and its top. No frequencies were calculated. Each energy is a single point on 23 k-points, with a search for lower electronic states, extrapolated from a smearing of 0.15 eV. There the program solves a few k-points and interpolates to the rest, and the search's trials take a coarser mesh. The other methods are such single points on r²SCAN's deciding structures, on 23 k-points, scaled to their own volume of Au: PBEsol (390 eV, lengths × 0.9893) and RPBE (390 eV, lengths × 1.0183). Lengths, charges and moments are r²SCAN's. A route is a chain of hops that carries C on without end, at least partly along the named direction, and its migration barrier is its highest point over that defect's lowest form. Each activation energy counts from the lowest state in its own cell, so where the boundary binds the mover it can have a higher one than the crystal and still carry more. An activation energy adds the cost of forming that defect from the lowest state of C in the same cell, with the host's atoms taken from or given to the perfect crystal. C was made to travel only as an interstitial.", "known_errors": "In random cases without a gap, a second search, twice as hard and on another potential, changed the easiest direction's value by 0.03 eV on average (2% of the mean value), and by over 0.1 eV in 4 of 32, and the other direction's by 0.02 eV on average (1% of the mean value), and by over 0.1 eV in 3 of 32. In tests, mostly of metals' grain boundaries, a new search in a cell of about twice the area changed the easiest direction's value by 0.15 eV on average (8% of the mean value), and by over 0.1 eV in 7 of 12, and the other direction's by 0.13 eV on average (6% of the mean value), and by over 0.1 eV in 3 of 11. One ordered boundary or interface at 0 K isn't a real one, which is more disordered and has many routes.", "lab_check": "This sort missed its lab check, of activation energies in metals. Differences between guests in one metal were off by 0.41 eV, or 148% of their measured size. Differences between metals' self-diffusion were off by 0.50 eV, or 54% of their measured size. Most guests' measurements are of the triple product, which includes segregation, and were compared with the route's top over the guest in the perfect crystal. The median of three of our higher-energy boundaries stood for a polycrystal. Each was taken in its easiest direction, though a real polycrystal needs the harder ones too.", "clean_boundary": {"method": "r²SCAN", "crystal": "fcc", "sigma": 5, "disorientation_deg": 36.87, "energy_J_m2": 0.309, "excess_volume_A": 0.32, "work_of_separation_J_m2": 1.8, "roomiest_hole_radius_A": 2.16, "roomiest_hole_radius_in_the_bulk_A": 2.06, "repeat_in_coincidence_cells": 1, "found_by": "A search of 17,059 trials on interatomic potentials, ranked by the learned PET-MAD, varied the grains' slide, the boundary's number of atoms and its repeat, at the crystal's composition. r²SCAN relaxed the lowest candidates, and this is the lowest of those that ended soundly, or the simplest that ties with it. Another form lies within 3% of its energy."}, "doubts": ["Some of these results are doubtful; see the notes after them."], "in_the_perfect_crystal": [{"defect": "C on a site", "searched": {"PET-MAD": {"starts": 5, "forms": 2}, "r²SCAN": {"forms": 2}}, "forms": [{"form": "A", "C": {"neighbours_A": {"Au": [2.07, 2.12, 2.12, 2.13, 2.13]}, "next_atom_beyond_those_A": 3.44, "Voronoi_volume_A3": 12.8, "from_the_nearest_Au_site_A": 1.85, "Bader_charge_e": -0.42}, "over_the_lowest_form_eV": {"r²SCAN": 0.0}}], "lowest_form_over_the_lowest_state_of_C_here_eV": {"r²SCAN": 0.23, "PBEsol": 0.26, "RPBE": 0.13}}, {"defect": "C as an interstitial", "searched": {"PET-MAD": {"starts": 23, "forms": 2, "paths": 8}, "r²SCAN": {"forms": 2, "paths": 1}}, "forms": [{"form": "A", "C": {"neighbours_A": {"Au": [2.03, 2.03, 2.03, 2.03]}, "next_atom_beyond_those_A": 3.43, "Voronoi_volume_A3": 12.5, "Bader_charge_e": -0.35}, "over_the_lowest_form_eV": {"r²SCAN": 0.0}}, {"form": "B", "C": {"neighbours_A": {"Au": [2.18, 2.18, 2.18, 2.18, 2.18, 2.18]}, "next_atom_beyond_those_A": 3.6, "Voronoi_volume_A3": 10.4, "Bader_charge_e": -0.49}, "over_the_lowest_form_eV": {"r²SCAN": 0.18}}], "lowest_form_over_the_lowest_state_of_C_here_eV": {"r²SCAN": 0.0, "PBEsol": 0.0, "RPBE": 0.0}, "main_hops": [{"hop": 1, "between_forms": ["A", "B"], "atoms_that_move_A": [["C", 1.78]], "C_at_the_top": {"neighbours_A": {"Au": [2.02, 2.03, 2.03]}, "next_atom_beyond_those_A": 2.61, "Voronoi_volume_A3": 11.8, "Bader_charge_e": -0.41}, "top_over_its_two_ends_eV": {"r²SCAN": [0.52, 0.35]}, "top_over_the_lowest_form_eV": {"r²SCAN": 0.52}}], "lowest_route_in_any_direction": {"hops_in_a_repeat": 2, "repeat_A": 2.91, "highest_hop": 1, "migration_barrier_eV": {"r²SCAN": 0.52, "PBEsol": 0.52, "RPBE": 0.49}}}], "at_the_boundary": [{"defect": "C on a site", "searched": {"PET-MAD": {"starts": 36, "forms": 18}, "r²SCAN": {"forms": 2}}, "forms": [{"form": "A", "C": {"height_A": 0.31, "neighbours_A": {"Au": [2.02, 2.06, 2.08, 2.1]}, "next_atom_beyond_those_A": 3.18, "Voronoi_volume_A3": 13.8, "from_the_nearest_Au_site_A": 1.34, "Bader_charge_e": -0.33}, "host_atoms_well_off_their_sites": 1, "over_the_lowest_form_eV": {"r²SCAN": 0.0}}, {"form": "B", "C": {"height_A": 0.31, "neighbours_A": {"Au": [2.02, 2.06, 2.08, 2.1]}, "next_atom_beyond_those_A": 3.18, "Voronoi_volume_A3": 13.8, "from_the_nearest_Au_site_A": 1.3, "Bader_charge_e": -0.33}, "host_atoms_well_off_their_sites": 1, "over_the_lowest_form_eV": {"r²SCAN": 0.04}}], "lowest_form_over_the_lowest_state_of_C_here_eV": {"r²SCAN": 0.08, "PBEsol": 0.18, "RPBE": 0.06}}, {"defect": "C as an interstitial", "searched": {"PET-MAD": {"starts": 138, "forms": 94, "paths": 985}, "r²SCAN": {"forms": 30, "paths": 16, "further_tops_looked_at": 74}}, "forms": [{"form": "A", "C": {"height_A": 0.01, "neighbours_A": {"Au": [2.04, 2.04, 2.04, 2.05]}, "next_atom_beyond_those_A": 3.51, "Voronoi_volume_A3": 13.7, "Bader_charge_e": -0.34}, "over_the_lowest_form_eV": {"r²SCAN": 0.0}}, {"form": "B", "C": {"height_A": 0.0, "neighbours_A": {"Au": [2.04, 2.04, 2.05, 2.05]}, "next_atom_beyond_those_A": 3.51, "Voronoi_volume_A3": 13.7, "Bader_charge_e": -0.34}, "over_the_lowest_form_eV": {"r²SCAN": 0.01}}, {"form": "C", "C": {"height_A": 1.9, "neighbours_A": {"Au": [2.04, 2.05, 2.07, 2.08]}, "next_atom_beyond_those_A": 3.27, "Voronoi_volume_A3": 13.2, "Bader_charge_e": -0.35}, "over_the_lowest_form_eV": {"r²SCAN": 0.02}}, {"form": "D", "C": {"height_A": 0.03, "neighbours_A": {"Au": [2.03, 2.05, 2.06, 2.08]}, "next_atom_beyond_those_A": 3.23, "Voronoi_volume_A3": 13.1, "Bader_charge_e": -0.34}, "over_the_lowest_form_eV": {"r²SCAN": 0.03}}, {"form": "E", "C": {"height_A": 0.04, "neighbours_A": {"Au": [2.03, 2.05, 2.06, 2.08]}, "next_atom_beyond_those_A": 3.19, "Voronoi_volume_A3": 13.1, "Bader_charge_e": -0.34}, "over_the_lowest_form_eV": {"r²SCAN": 0.06}}, {"form": "F", "C": {"height_A": 0.04, "neighbours_A": {"Au": [2.03, 2.05, 2.06, 2.08]}, "next_atom_beyond_those_A": 3.19, "Voronoi_volume_A3": 13.1, "Bader_charge_e": -0.35}, "over_the_lowest_form_eV": {"r²SCAN": 0.08}}, {"form": "G", "C": {"height_A": 0.04, "neighbours_A": {"Au": [2.04, 2.05, 2.06, 2.08]}, "next_atom_beyond_those_A": 3.18, "Voronoi_volume_A3": 13.1, "Bader_charge_e": -0.35}, "over_the_lowest_form_eV": {"r²SCAN": 0.08}}, {"form": "H", "C": {"height_A": 0.2, "neighbours_A": {"Au": [2.12, 2.12, 2.14, 2.15, 2.31]}, "next_atom_beyond_those_A": 2.96, "Voronoi_volume_A3": 12.0, "Bader_charge_e": -0.42}, "over_the_lowest_form_eV": {"r²SCAN": 0.18}}, {"form": "I", "C": {"height_A": 0.7, "neighbours_A": {"Au": [2.04, 2.17, 2.17, 2.18, 2.19]}, "next_atom_beyond_those_A": 2.75, "Voronoi_volume_A3": 11.6, "Bader_charge_e": -0.45}, "over_the_lowest_form_eV": {"r²SCAN": 0.19}}, {"form": "J", "C": {"height_A": 0.19, "neighbours_A": {"Au": [2.12, 2.12, 2.14, 2.16, 2.31]}, "next_atom_beyond_those_A": 2.93, "Voronoi_volume_A3": 11.9, "Bader_charge_e": -0.42}, "over_the_lowest_form_eV": {"r²SCAN": 0.2}}, {"form": "K", "C": {"height_A": 0.2, "neighbours_A": {"Au": [2.1, 2.15, 2.16, 2.18, 2.18]}, "next_atom_beyond_those_A": 2.97, "Voronoi_volume_A3": 11.9, "Bader_charge_e": -0.42}, "over_the_lowest_form_eV": {"r²SCAN": 0.21}}, {"form": "L", "C": {"height_A": 0.2, "neighbours_A": {"Au": [2.11, 2.12, 2.14, 2.16, 2.31]}, "next_atom_beyond_those_A": 2.95, "Voronoi_volume_A3": 12.0, "Bader_charge_e": -0.42}, "over_the_lowest_form_eV": {"r²SCAN": 0.22}}, {"form": "M", "C": {"height_A": 0.21, "neighbours_A": {"Au": [2.12, 2.12, 2.16, 2.16, 2.2]}, "next_atom_beyond_those_A": 3.23, "Voronoi_volume_A3": 12.2, "Bader_charge_e": -0.42}, "over_the_lowest_form_eV": {"r²SCAN": 0.23}}], "lowest_form_over_the_lowest_state_of_C_here_eV": {"r²SCAN": 0.0, "PBEsol": 0.0, "RPBE": 0.0}, "main_hops": [{"hop": 1, "between_forms": ["K", "A"], "atoms_that_move_A": [["C", 1.54]], "C_at_the_top": {"height_A": 0.01, "neighbours_A": {"Au": [2.07, 2.07, 2.1, 2.12]}, "next_atom_beyond_those_A": 2.81, "Voronoi_volume_A3": 12.6, "Bader_charge_e": -0.38}, "top_over_its_two_ends_eV": {"r²SCAN": [0.12, 0.34]}, "top_over_the_lowest_form_eV": {"r²SCAN": 0.34}}, {"hop": 2, "between_forms": ["M", "J"], "atoms_that_move_A": [["C", 1.46]], "C_at_the_top": {"height_A": 0.0, "neighbours_A": {"Au": [2.07, 2.07, 2.11, 2.11]}, "next_atom_beyond_those_A": 2.82, "Voronoi_volume_A3": 12.6, "Bader_charge_e": -0.38}, "top_over_its_two_ends_eV": {"r²SCAN": [0.12, 0.15]}, "top_over_the_lowest_form_eV": {"r²SCAN": 0.35}}, {"hop": 3, "between_forms": ["K", "I"], "atoms_that_move_A": [["C", 2.03]], "C_at_the_top": {"height_A": 0.08, "neighbours_A": {"Au": [2.03, 2.05, 2.13, 2.13]}, "next_atom_beyond_those_A": 2.67, "Voronoi_volume_A3": 12.7, "Bader_charge_e": -0.39}, "top_over_its_two_ends_eV": {"r²SCAN": [0.14, 0.16]}, "top_over_the_lowest_form_eV": {"r²SCAN": 0.35}}, {"hop": 4, "between_forms": ["G", "L"], "atoms_that_move_A": [["C", 2.05]], "C_at_the_top": {"height_A": 0.09, "neighbours_A": {"Au": [2.03, 2.04, 2.13, 2.14]}, "next_atom_beyond_those_A": 2.65, "Voronoi_volume_A3": 12.8, "Bader_charge_e": -0.39}, "top_over_its_two_ends_eV": {"r²SCAN": [0.29, 0.15]}, "top_over_the_lowest_form_eV": {"r²SCAN": 0.37}}, {"hop": 5, "between_forms": ["E", "F"], "atoms_that_move_A": [["C", 1.87]], "C_at_the_top": {"height_A": 0.09, "neighbours_A": {"Au": [2.03, 2.04, 2.13, 2.14, 2.63]}, "next_atom_beyond_those_A": 3.32, "Voronoi_volume_A3": 12.8, "Bader_charge_e": -0.39}, "top_over_its_two_ends_eV": {"r²SCAN": [0.32, 0.31]}, "top_over_the_lowest_form_eV": {"r²SCAN": 0.38}}, {"hop": 6, "between_forms": ["J", "H"], "atoms_that_move_A": [["C", 1.28]], "C_at_the_top": {"height_A": 0.0, "neighbours_A": {"Au": [2.11, 2.11, 2.11, 2.11]}, "next_atom_beyond_those_A": 2.84, "Voronoi_volume_A3": 12.2, "Bader_charge_e": -0.41}, "top_over_its_two_ends_eV": {"r²SCAN": [0.19, 0.2]}, "top_over_the_lowest_form_eV": {"r²SCAN": 0.38}}, {"hop": 7, "between_forms": ["E", "L"], "atoms_that_move_A": [["C", 1.65]], "C_at_the_top": {"height_A": 0.0, "neighbours_A": {"Au": [2.11, 2.11, 2.12, 2.12]}, "next_atom_beyond_those_A": 2.8, "Voronoi_volume_A3": 12.2, "Bader_charge_e": -0.42}, "top_over_its_two_ends_eV": {"r²SCAN": [0.36, 0.2]}, "top_over_the_lowest_form_eV": {"r²SCAN": 0.42}}], "lowest_route_along_[310]": {"hops_in_a_repeat": 8, "repeat_A": {"[310]": 6.52, "[-130]": 0.0}, "highest_hop": 7, "migration_barrier_eV": {"r²SCAN": 0.42, "PBEsol": 0.4, "RPBE": 0.43}}, "lowest_route_along_[-130]": {"hops_in_a_repeat": 7, "repeat_A": {"[310]": 0.0, "[-130]": 6.52}, "highest_hop": 6, "migration_barrier_eV": {"r²SCAN": 0.38, "PBEsol": 0.38, "RPBE": 0.39}}}], "result": {"in the perfect crystal": {"carried_in_r²SCAN_by": "C as an interstitial", "activation_energy_eV": {"r²SCAN": 0.52, "PBEsol": 0.52, "RPBE": 0.49}}, "along [310]": {"carried_in_r²SCAN_by": "C as an interstitial", "activation_energy_eV": {"r²SCAN": 0.42, "PBEsol": 0.4, "RPBE": 0.43}}, "along [-130]": {"carried_in_r²SCAN_by": "C as an interstitial", "activation_energy_eV": {"r²SCAN": 0.38, "PBEsol": 0.38, "RPBE": 0.39}}, "segregation_energy_eV_negative_if_bound": {"r²SCAN": -0.59, "PBEsol": -0.74, "RPBE": -0.5}, "easiest_top_over_the_lowest_state_in_the_perfect_crystal_eV": {"r²SCAN": -0.2, "PBEsol": -0.36, "RPBE": -0.11}, "easiest_direction_less_the_perfect_crystal_eV": {"r²SCAN": -0.14, "PBEsol": -0.14, "RPBE": -0.1}, "agreement": "The methods agree on the sign. In r²SCAN, PBEsol and RPBE the activation energy is lower along the boundary. They span 0.04 eV, or 29% of the largest.", "with_the_segregation_energy_counted": {"about": "That difference plus the segregation energy is the change in the activation energy of the flux of C, while it's dilute and in equilibrium with the perfect crystal. A strongly bound one soon fills its sites, and then gains less.", "easiest_direction_less_the_perfect_crystal_eV": {"r²SCAN": -0.73, "PBEsol": -0.88, "RPBE": -0.6}, "agreement": "The methods agree on the sign. In r²SCAN, PBEsol and RPBE that flux has a lower activation energy along the boundary. They span 0.28 eV, or 32% of the largest."}, "log10_rates": {"about": "The common logarithm of (kT/h) exp(−E/kT), per second, with that activation energy as E. The prefactor is assumed, and entropies and correlation are left out, so it may be off by a few powers of ten.", "at_100_C": {"easiest direction": {"r²SCAN": 7.8, "PBEsol": 7.8, "RPBE": 7.6, "spread": 0.2}, "perfect crystal": {"r²SCAN": 5.9, "PBEsol": 5.9, "RPBE": 6.3, "spread": 0.4}}, "at_400_C": {"easiest direction": {"r²SCAN": 10.3, "PBEsol": 10.3, "RPBE": 10.2, "spread": 0.1}, "perfect crystal": {"r²SCAN": 9.3, "PBEsol": 9.3, "RPBE": 9.5, "spread": 0.2}}}}, "structures": {"of": "C as an interstitial, at the boundary, relaxed in r²SCAN", "cell_A": [[6.5214, 6.5214, 0.0], [-6.5214, 6.5214, 0.0], [1.8342, -0.6117, 31.5686]], "boundary_at_z_A": 15.78, "symbols": "Au Au Au Au Au Au Au Au Au Au Au Au Au Au Au Au Au Au Au Au Au Au Au Au Au Au Au Au Au Au Au Au Au Au Au Au Au Au Au Au Au Au Au Au Au Au Au Au Au Au Au Au Au Au Au Au Au Au Au Au Au Au Au Au Au Au Au Au Au Au Au Au Au Au Au Au Au Au Au Au Au Au Au Au Au Au Au Au Au Au Au Au Au Au Au Au Au Au Au Au Au Au Au Au Au Au Au Au Au Au Au Au Au Au Au Au Au Au Au Au Au Au Au Au Au Au Au Au Au Au Au Au Au Au Au Au Au Au Au Au Au Au Au Au Au Au Au Au Au Au C", "lowest_form_A": [[3.94, 1.95, 0.14], [0.67, 5.21, 1.91], [4.51, 3.89, 2.27], [5.86, 1.36, 2.27], [1.98, 2.54, 2.28], [3.33, 0.02, 2.28], [3.11, 2.66, 31.35], [4.46, 5.19, 31.35], [7.1, 4.0, 31.35], [1.93, 0.01, 31.36], [3.94, 8.47, 0.14], [0.67, 11.73, 1.91], [4.51, 10.41, 2.27], [5.86, 7.88, 2.27], [1.98, 9.06, 2.28], [3.33, 6.54, 2.28], [3.11, 9.18, 31.35], [4.46, 11.71, 31.35], [7.1, 10.52, 31.35], [1.93, 6.54, 31.36], [6.56, 3.29, 4.25], [2.58, 4.59, 4.25], [5.26, 5.83, 4.25], [1.28, 0.61, 4.25], [3.92, 1.95, 4.35], [5.88, 1.29, 6.33], [3.26, -0.02, 6.33], [1.95, 2.6, 6.33], [4.57, 3.91, 6.33], [0.66, 5.21, 6.34], [3.91, 1.95, 8.37], [5.22, 5.86, 8.39], [1.31, 0.64, 8.38], [6.52, 3.25, 8.39], [2.61, 4.55, 8.39], [5.86, 1.31, 10.44], [3.27, 0.0, 10.43], [4.57, 3.9, 10.46], [1.95, 2.58, 10.43], [0.64, 5.21, 10.43], [2.57, 4.55, 12.43], [5.25, 5.87, 12.56], [1.26, 0.63, 12.51], [6.48, 3.22, 12.56], [3.94, 1.94, 12.52], [3.28, 0.01, 14.49], [4.33, 3.98, 14.54], [7.38, 5.11, 14.54], [1.93, 2.55, 14.49], [5.92, 1.18, 14.81], [2.47, 4.63, 16.75], [6.41, 6.09, 17.01], [1.31, 1.99, 17.07], [3.84, 0.64, 17.06], [5.28, 3.05, 17.02], [1.92, -0.02, 19.05], [4.5, 5.19, 18.99], [3.23, 2.65, 19.05], [7.16, 3.96, 19.0], [5.83, 1.28, 19.13], [3.86, 0.66, 21.13], [5.18, 3.28, 21.11], [1.27, 1.98, 21.13], [6.46, 5.88, 21.11], [2.58, 4.58, 21.12], [5.82, 1.32, 23.17], [7.12, 3.93, 23.17], [1.89, 0.02, 23.18], [4.51, 5.23, 23.17], [3.21, 2.62, 23.18], [5.15, 3.28, 25.24], [6.46, 5.89, 25.23], [7.76, 1.98, 25.24], [3.85, 0.67, 25.24], [2.55, 4.58, 25.24], [5.8, 1.33, 27.29], [1.88, 0.04, 27.29], [7.09, 3.94, 27.3], [4.5, 5.24, 27.3], [3.19, 2.62, 27.3], [2.52, 4.6, 29.28], [7.71, 1.95, 29.37], [5.16, 3.25, 29.38], [6.41, 5.93, 29.38], [3.87, 0.71, 29.38], [6.56, 9.81, 4.25], [2.58, 11.11, 4.25], [5.26, 12.35, 4.25], [1.28, 7.13, 4.25], [3.92, 8.47, 4.35], [5.88, 7.81, 6.33], [3.26, 6.5, 6.33], [1.95, 9.12, 6.33], [4.57, 10.43, 6.33], [0.65, 11.73, 6.34], [3.91, 8.46, 8.38], [5.22, 12.38, 8.38], [1.31, 7.17, 8.39], [6.52, 9.77, 8.38], [2.61, 11.07, 8.39], [5.86, 7.79, 10.44], [3.26, 6.51, 10.45], [4.57, 10.42, 10.43], [1.96, 9.11, 10.45], [0.64, 11.72, 10.46], [2.63, 11.07, 12.43], [5.26, 12.41, 12.5], [1.26, 7.19, 12.51], [6.47, 9.73, 12.5], [3.95, 8.42, 12.51], [3.14, 6.52, 14.53], [4.53, 10.52, 14.52], [7.18, 11.61, 14.54], [2.05, 9.09, 14.53], [5.8, 7.94, 14.82], [2.71, 11.02, 16.74], [6.39, 12.42, 17.02], [1.3, 8.38, 17.04], [3.86, 7.29, 17.03], [5.3, 9.77, 17.03], [1.96, 6.49, 19.05], [4.49, 11.7, 19.06], [3.19, 9.18, 19.05], [7.17, 10.49, 19.07], [5.83, 7.86, 19.13], [3.86, 7.19, 21.11], [5.17, 9.8, 21.13], [1.26, 8.49, 21.11], [6.48, 12.4, 21.14], [2.55, 11.1, 21.12], [5.81, 7.84, 23.17], [7.12, 10.46, 23.18], [1.91, 6.54, 23.18], [4.5, 11.75, 23.18], [3.2, 9.15, 23.18], [5.15, 9.8, 25.24], [6.46, 12.41, 25.24], [7.76, 8.5, 25.24], [3.85, 7.19, 25.23], [2.54, 11.11, 25.25], [5.8, 7.85, 27.29], [1.88, 6.56, 27.29], [7.09, 10.46, 27.3], [4.5, 11.76, 27.3], [3.19, 9.15, 27.3], [2.52, 11.12, 29.28], [7.71, 8.48, 29.37], [5.17, 9.77, 29.38], [6.41, 12.46, 29.37], [3.87, 7.23, 29.37], [5.85, 4.56, 15.78]], "top_of_the_easiest_route_A": [[3.94, 1.95, 0.14], [0.67, 5.21, 1.91], [4.51, 3.89, 2.27], [5.86, 1.36, 2.27], [1.98, 2.54, 2.28], [3.33, 0.02, 2.28], [3.11, 2.66, 31.35], [4.46, 5.19, 31.35], [7.1, 4.0, 31.35], [1.93, 0.01, 31.36], [3.94, 8.47, 0.14], [0.67, 11.73, 1.91], [4.51, 10.41, 2.27], [5.86, 7.88, 2.27], [1.98, 9.06, 2.28], [3.33, 6.54, 2.28], [3.11, 9.18, 31.35], [4.46, 11.71, 31.35], [7.1, 10.52, 31.35], [1.93, 6.54, 31.36], [6.58, 3.31, 4.25], [2.6, 4.61, 4.25], [5.28, 5.85, 4.25], [1.3, 0.63, 4.26], [3.94, 1.97, 4.35], [5.92, 1.34, 6.33], [3.31, 0.02, 6.33], [2.0, 2.65, 6.33], [4.61, 3.96, 6.33], [0.7, 5.25, 6.34], [3.98, 2.01, 8.38], [5.29, 5.92, 8.39], [1.38, 0.71, 8.38], [6.58, 3.31, 8.39], [2.68, 4.62, 8.4], [5.95, 1.37, 10.45], [3.36, 0.1, 10.46], [4.66, 3.97, 10.45], [2.06, 2.68, 10.45], [0.74, 5.29, 10.46], [2.72, 4.63, 12.47], [5.36, 5.98, 12.46], [1.39, 0.78, 12.49], [6.61, 3.33, 12.52], [4.08, 2.05, 12.59], [3.33, 0.06, 14.48], [4.69, 4.03, 14.6], [7.38, 5.29, 14.46], [2.12, 2.69, 14.58], [5.9, 1.3, 14.86], [2.38, 4.38, 16.86], [6.36, 5.74, 16.96], [1.16, 1.78, 16.99], [3.78, 0.57, 17.08], [5.08, 3.04, 17.11], [1.79, -0.19, 18.98], [4.39, 5.07, 19.11], [3.06, 2.51, 19.08], [7.04, 3.82, 19.04], [5.72, 1.17, 19.14], [3.73, 0.54, 21.11], [5.06, 3.16, 21.14], [1.15, 1.85, 21.12], [6.38, 5.77, 21.12], [2.44, 4.46, 21.15], [5.73, 1.23, 23.18], [7.04, 3.84, 23.18], [1.82, -0.08, 23.18], [4.43, 5.14, 23.18], [3.12, 2.53, 23.18], [5.09, 3.22, 25.24], [6.39, 5.82, 25.24], [7.7, 1.92, 25.23], [3.79, 0.61, 25.24], [2.48, 4.52, 25.25], [5.76, 1.29, 27.29], [1.84, -0.01, 27.29], [7.05, 3.89, 27.3], [4.46, 5.2, 27.3], [3.15, 2.58, 27.3], [2.51, 4.57, 29.28], [7.69, 1.93, 29.38], [5.15, 3.23, 29.38], [6.39, 5.91, 29.37], [3.85, 0.69, 29.37], [6.57, 9.83, 4.25], [2.6, 11.13, 4.25], [5.28, 12.37, 4.25], [1.3, 7.15, 4.26], [3.94, 8.49, 4.35], [5.92, 7.86, 6.33], [3.31, 6.54, 6.33], [1.99, 9.16, 6.33], [4.61, 10.48, 6.32], [0.7, 11.77, 6.34], [3.98, 8.53, 8.37], [5.28, 12.45, 8.38], [1.37, 7.22, 8.39], [6.59, 9.84, 8.38], [2.68, 11.14, 8.39], [5.96, 7.91, 10.42], [3.34, 6.6, 10.44], [4.66, 10.52, 10.42], [2.04, 9.19, 10.43], [0.75, 11.81, 10.43], [2.72, 11.16, 12.43], [5.36, 12.5, 12.52], [1.37, 7.3, 12.53], [6.62, 9.86, 12.53], [4.06, 8.61, 12.47], [3.34, 6.73, 14.4], [4.66, 10.6, 14.57], [7.35, 11.78, 14.54], [2.05, 9.23, 14.55], [6.03, 7.98, 14.7], [2.57, 11.02, 16.69], [6.28, 12.28, 16.98], [1.14, 8.36, 17.01], [3.64, 7.06, 17.15], [5.11, 9.57, 17.03], [1.75, 6.37, 19.09], [4.39, 11.58, 19.03], [3.07, 9.04, 19.02], [7.02, 10.33, 19.03], [5.73, 7.7, 19.1], [3.75, 7.08, 21.12], [5.07, 9.68, 21.11], [1.16, 8.39, 21.14], [6.35, 12.28, 21.14], [2.47, 10.99, 21.11], [5.73, 7.76, 23.17], [7.03, 10.36, 23.19], [1.82, 6.45, 23.19], [4.42, 11.67, 23.18], [3.13, 9.06, 23.18], [5.09, 9.74, 25.24], [6.39, 12.35, 25.24], [7.7, 8.43, 25.24], [3.79, 7.13, 25.24], [2.48, 11.04, 25.25], [5.75, 7.81, 27.29], [1.84, 6.51, 27.29], [7.05, 10.41, 27.3], [4.46, 11.72, 27.3], [3.14, 9.1, 27.3], [2.5, 11.1, 29.28], [7.68, 8.45, 29.38], [5.15, 9.75, 29.38], [6.39, 12.43, 29.37], [3.85, 7.21, 29.37], [4.61, 5.77, 15.78]]}, "notes_on_the_results": {"doubts": ["For C on a site, at the boundary: in its lowest form the two sides have sheared by 0.4 Å, which one defect couldn't do to a wide boundary, so its energy depends on the cell's coverage."]}, "run_times": ["search for forms and paths on the learned potential PET-MAD, 21 runs (108 to 151 atoms): 2 to 2,299 s each on 8 vCPUs (AMD EPYC, AMD EPYC 9755, Intel Xeon).", "search for forms and paths on the learned potential PET-MAD, 2 runs (108 to 151 atoms): 22 to 4,528 s each on 16 vCPUs (AMD EPYC 9755, Intel Xeon).", "force constants on the learned potential PET-MAD, from which DFT's optimiser starts, 18 runs (108 to 151 atoms): 37 to 233 s each on 8 vCPUs (AMD EPYC, AMD EPYC 9755, Intel Xeon).", "r²SCAN relaxations of forms, paths and saddles in the DFT code, 26 runs (108 to 151 atoms): 9 to 182 s each on one H100.", "r²SCAN single point, with a search for lower electronic states, in the DFT code, 26 runs (108 to 151 atoms): 35 to 63 s each on one H100.", "PBEsol stresses of the perfect crystal, for its lattice, in the DFT code (1 atoms): 5 s on 16 vCPUs (AMD EPYC).", "PBEsol single point, with a search for lower electronic states, in the DFT code, 11 runs (108 to 151 atoms): 20 to 33 s each on one H100.", "RPBE stresses of the perfect crystal, for its lattice, in the DFT code (1 atoms): 8 s on 16 vCPUs (AMD EPYC).", "RPBE single point, with a search for lower electronic states, in the DFT code, 11 runs (108 to 151 atoms): 13 to 39 s each on one H100.", "r²SCAN single point, with a search for lower electronic states, in the DFT code (150 atoms): 1,922 s on 16 vCPUs (Intel Xeon).", "r²SCAN relaxations of forms, paths and saddles in the DFT code, 4 runs (108 to 109 atoms): 306 to 1,621 s each on 8 vCPUs (AMD EPYC 9755).", "r²SCAN single point, with a search for lower electronic states, in the DFT code (108 atoms): 30 s on one H200.", "PBEsol single point, with a search for lower electronic states, in the DFT code (108 atoms): 136 s on 16 vCPUs (AMD EPYC).", "RPBE single point, with a search for lower electronic states, in the DFT code (108 atoms): 125 s on 16 vCPUs (AMD EPYC)."]}